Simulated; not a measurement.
{"formula": "FeIn2S4", "space_group": "I-42m", "property": "band gap", "method": {"name": "HSE06, without phonons or spin–orbit coupling", "program": "dft", "known_error": "In our tests on 44 magnetic insulators of 3d metals, HSE06 missed the measured gap, mostly an edge of absorption, by 0.7 eV on average, and was usually too wide."}, "notes": ["Whether the gap is direct is judged in the zone of the magnetic cell, which is twice as large as the crystal's primitive cell and folds its bands.", "HSE06 can open a false gap in a magnetic chalcogenide, pnictide or intermetallic compound of V, Cr, Fe, Co or Ni that is really a metal, or make a real gap far too wide: in one of our tests three times the measured one.", "HSE06 with spin–orbit coupling isn't set up here for magnets.", "Spin–orbit coupling, which is left out, may change this gap.", "The remaining notes are on the crystal's structure and ground state.", "r²SCAN+rVV10 can choose the wrong magnetic order, or give one to a crystal that really has none."], "caution": "The crystal's structure or ground state is in some doubt; see the notes after the results.", "values": {"band_gap_eV": 2.06, "gap_type": "indirect", "least_direct_gap_eV": 2.2, "band_gap_with_spin_orbit_eV": null}, "measured": ["Measured on In2FeS4 (alloy, Fd-3m): band gap 1.38 eV (300 K, optical transmission).", "Measured on In2FeS4 (alloy, Fd-3m): band gap 1.45 eV (80 K, optical transmission).", "Measured on In2FeS4 (alloy, Fd-3m): band gap 1.46 eV (20 K, optical transmission)."], "structure": {"cell": {"a": 5.554, "c": 10.929}, "sites": [["Fe", "2a", 0, 0, 0], ["In", "4d", 0, 0.5, 0.25], ["S", "8i", 0.2505, 0.2505, 0.112]], "relaxed_in": "r²SCAN+rVV10", "starting_structure": "a calculated one from the Alexandria database"}, "ground_state": {"method": "r²SCAN+rVV10", "program": "dft", "energy_above_hull_meV_per_atom": 36, "band_gap_eV": 0.48, "magnetic_order": "antiferromagnetic"}, "notes_on_the_results": {"notes": ["The remaining notes are on the crystal's structure and ground state.", "Another structure of this formula, one from the Materials Project in space group Fd-3m, lies 28 meV per atom below the crystal."]}, "run_times": {"this_property": ["HSE06 single point with band energies (14 atoms, 24 k-points, bands at 6 k-points, spin-polarised): 60 s on 16 vCPUs (AMD EPYC)."]}}